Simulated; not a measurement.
{"formula": "SrCaGa4O8", "space_group": "Imm2", "property": "band gap", "method": {"name": "HSE06, without phonons or spin–orbit coupling, but for the values that name the coupling", "program": "dft", "known_error": "In our tests on crystals other than halides to which it gave 4 to 6 eV, HSE06 missed 14 measured band gaps by 0.4 eV on average, nearly always too narrow, and 28 edges of absorption by as much, either way."}, "notes": ["Coordinates of k are in the reciprocal axes of the conventional cell."], "structure": {"cell": {"a": 8.135, "b": 9.25, "c": 5.165}, "sites": [["Sr", "2a", 0, 0, 0], ["Ca", "2b", 0, 0.5, 0.4886], ["Ga", "8e", 0.2153, 0.1641, 0.4809], ["O", "4c", 0.3141, 0, 0.3429], ["O", "4d", 0, 0.1611, 0.3859], ["O", "8e", 0.231, 0.16, 0.8367]], "relaxed_in": "r²SCAN", "starting_structure": "a calculated one from the Open Quantum Materials Database"}, "values": {"band_gap_eV": 4.37, "gap_type": "indirect, but nearly direct", "valence_top_at": "zone-boundary point k = (0, 1, 0)", "conduction_bottom_at": "Γ", "least_direct_gap_eV": 4.39, "least_direct_gap_at": "Γ", "band_gap_with_spin_orbit_eV": 4.37}, "ground_state": {"method": "r²SCAN", "program": "dft", "energy_above_hull_meV_per_atom": 64, "band_gap_eV": 3.28, "magnetic_order": "none"}, "notes_on_the_results": {"notes": ["Spin–orbit coupling doesn't change the gap in r²SCAN on this structure, and so is taken not to change HSE06's."]}, "run_times": {"this_property": ["HSE06 single point (14 atoms, 32 k-points): 13 s on 16 vCPUs (AMD EPYC).", "r²SCAN+SOC single point with band energies (14 atoms, 45 k-points, with a search for the band edges over many further k-points): 33 s on 16 vCPUs (AMD EPYC).", "Together these used 12 vCPU-minutes.", "Of these, the runs added for a study of the band edges with spin–orbit coupling (methods run: r²SCAN+SOC) used 8.8 vCPU-minutes.", "A calculation may also rest on runs that weren't added for it."]}}